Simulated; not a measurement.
{"material": "amorphous SiO₂/largely crystalline HfO₂ with an oxide layer of 50% Lu and 50% Sr", "family": "dipole layers between amorphous silica and largely crystalline hafnia", "design": {"dopant": "Sr", "codopant": "Lu", "share": 50}, "added_cations_1e14_per_cm2": {"Lu": 3.63, "Sr": 3.63}, "method": "Learned potentials made this structure. NEP89 quenched the two films, and PET-MAD relaxed them, and then, with every mass set to 25 u, melted the middle of the stack at 5000 K, held it at 3200 K for 4.5 ps, cooled it to 1400 K in 9 ps and then to 100 K, and relaxed it. r²SCAN at 500 eV (PAW, Γ point, dipole correction) then relaxed it for up to 12 steps, towards 0.12 eV/Å. Atoms tagged 0 stayed where the potentials put them, and those tagged 2 moved as one body. The undoped stacks' and crystalline oxides' values were calculated beforehand in the DFT code, with the same PAW files. A threshold shift is the vacuum step of a blank, which is the same stack with a layer of HfO₂, less this stack's.", "check_against_measurements": "This method missed its check: for six elements, differences between mean shifts were 0.32 V off, where 0.25 was allowed and predicting no change gives 0.44. That supports a large change's direction, and not its size. The other quantities are unchecked. No measured shift was compared for Lu. Measured with Sr alone, in other stacks: the most negative of five caps of unknown dose (Kirsch et al., Applied Physics Letters, 2008), whose shifts were 0.25 to 0.6 V in size (Sivasubramani et al., VLSI Symposium 2007).", "limits": "There is no silicon channel, gate metal or fixed charge, and the layer was put at the interface by hand. The potentials have no explicit long-range electrostatics. PET-MAD's energies favour large dipoles more than r²SCAN's do, so it probably exaggerates differences between layers. The slab's free faces can set its gap. The melt's height is fixed by an assumed volume for each oxide, which the added thickness mostly repeats.", "note": "This is one small glass. Its step scatters from glass to glass by 0.6 to 1.2 V, depending on the layer, so only the mean of many is a prediction. A state's shares are as the DFT code divides it among the atoms, and another division would give other shares.", "zero_of_the_shifts": "The blank only adds HfO₂ to HfO₂, which should shift nothing, yet its vacuum step lies 0.26 ± 0.05 V from that of the stack with no layer, for an unknown cause. So the zero of these shifts is unsure by about that much, and those from the blank were mostly more negative than the measured ones.", "threshold_shift_of_all_cells_V": {"mean": -0.801, "standard_error": 0.08, "cells": 128, "mean_from_the_stack_with_no_layer": -0.537}, "r2SCAN": {"vacuum_step_hafnia_less_silica_eV": -1.008, "slab_gap_eV": 3.875, "highest_filled_state_shares": {"O": 0.94, "Si": 0.03, "Hf": 0.0, "Lu": 0.02, "Sr": 0.0}, "lowest_empty_state_shares": {"O": 0.39, "Si": 0.01, "Hf": 0.6, "Lu": 0.0, "Sr": 0.0}, "threshold_shift_V": -0.618, "largest_force_left_eV_per_angstrom": 0.078, "dopants": {"Lu": {"effective_coordination_number": 4.97, "oxygen_bond_angstrom": 2.198, "share_of_its_oxygens_on_Si": 0.42, "share_of_its_oxygens_on_Hf": 0.58}, "Sr": {"effective_coordination_number": 5.29, "oxygen_bond_angstrom": 2.521, "share_of_its_oxygens_on_Si": 0.64, "share_of_its_oxygens_on_Hf": 0.55}}, "Si_O_Si_bridges": 38, "oxygens_on_one_Si": 20, "O_O_bonds": 0}, "structure_from_the_learned_potentials": {"cell_angstrom": [10.5, 10.5, 29.0], "elements": "O O O Si O Si Si Si O O O O O O Si O Si Si O O O O O O Si O Si O O Si Si Si O Si O O O Si Si O O O O O O O O Si O O O Si O Si O O O O O O Si O Si O Si O Si O Si O Si O O O O O O O Hf O O O O O O Hf Hf Hf O Hf O Hf O O Hf O O O O O O O O O O Hf O O Hf O O O O Hf O Hf Hf O O O O Hf O Hf O O Hf O O O Hf Hf O O Hf Hf Hf Hf O Hf Hf O O Hf O O Lu Lu Sr Lu O Sr O Sr O O O Lu O O Sr O", "tags": "101000111111111001111000110001010101111100111011101011100000001001110000112112112122122211111222121211211222112211112222212112211111212222212221111111111111111111", "positions_angstrom": [[3.775, 9.661, 11.862], [4.009, 0.845, 5.687], [7.835, 1.078, 15.161], [4.506, 9.771, 5.802], [3.148, 3.468, 6.154], [2.521, 4.906, 6.751], [1.024, 5.455, 12.48], [9.883, 0.988, 9.268], [4.964, 1.29, 11.411], [7.252, 5.128, 12.566], [8.821, 3.241, 13.438], [0.255, 9.164, 11.302], [9.897, 5.637, 12.748], [5.442, 6.461, 11.189], [1.252, 2.23, 12.767], [4.399, 2.02, 8.047], [7.486, 9.611, 5.994], [4.076, 3.739, 8.779], [2.344, 1.613, 11.698], [2.952, 3.183, 9.785], [6.222, 10.068, 13.362], [7.993, 0.663, 5.852], [10.472, 0.589, 6.237], [8.596, 8.468, 5.579], [4.411, 10.49, 10.602], [5.428, 6.701, 13.83], [9.773, 7.464, 6.135], [3.448, 8.718, 5.091], [9.188, 4.302, 8.265], [2.266, 1.744, 10.065], [3.411, 1.947, 6.75], [6.371, 6.476, 12.594], [0.634, 7.739, 5.246], [9.894, 10.327, 11.91], [2.069, 1.305, 7.408], [3.841, 10.117, 14.868], [9.904, 6.126, 10.062], [7.402, 8.994, 13.463], [8.76, 4.517, 12.475], [9.06, 0.557, 10.621], [2.666, 6.396, 6.043], [0.243, 10.16, 8.632], [7.469, 5.838, 9.532], [5.345, 4.545, 9.359], [8.843, 9.833, 13.101], [9.349, 5.873, 6.062], [5.608, 9.815, 9.743], [2.724, 9.527, 16.0], [8.765, 3.942, 10.9], [8.902, 1.745, 8.131], [1.655, 6.381, 11.299], [9.834, 4.478, 6.776], [1.037, 3.753, 12.349], [7.494, 3.154, 20.32], [0.675, 1.884, 9.734], [1.863, 9.152, 6.931], [10.144, 7.732, 7.712], [6.03, 9.548, 5.221], [9.42, 3.087, 5.971], [0.948, 4.583, 6.925], [9.185, 1.55, 6.53], [3.348, 5.159, 8.108], [5.919, 6.091, 9.667], [7.209, 9.273, 7.556], [2.166, 7.961, 5.817], [8.01, 5.123, 15.509], [8.859, 5.036, 9.661], [8.053, 1.742, 19.815], [1.078, 0.036, 7.292], [4.611, 9.432, 7.4], [5.838, 8.989, 8.354], [5.655, 7.423, 8.743], [8.665, 3.023, 17.775], [8.324, 9.891, 18.393], [1.681, 4.378, 23.857], [5.507, 1.548, 16.986], [5.425, 9.536, 18.184], [4.12, 0.868, 23.907], [9.516, 1.158, 18.467], [8.2, 7.836, 19.951], [1.716, 2.631, 21.9], [0.582, 2.571, 18.435], [1.68, 0.878, 23.853], [6.932, 7.872, 23.857], [0.376, 0.914, 20.265], [5.557, 4.372, 22.383], [0.309, 4.374, 22.381], [8.226, 6.121, 23.481], [2.959, 0.692, 20.024], [4.448, 0.907, 18.536], [1.84, 5.835, 13.809], [1.948, 6.305, 19.771], [7.394, 7.761, 12.428], [4.122, 4.37, 23.907], [5.557, 0.87, 22.384], [9.37, 0.873, 23.909], [2.881, 0.053, 17.287], [1.718, 9.622, 21.899], [10.085, 1.191, 16.462], [9.373, 4.372, 23.907], [0.343, 9.684, 18.272], [0.583, 6.38, 18.306], [9.689, 2.625, 22.091], [3.42, 5.73, 18.734], [9.458, 7.897, 16.545], [8.224, 9.62, 23.483], [9.694, 9.626, 22.093], [4.44, 2.62, 22.094], [6.78, 9.502, 19.688], [3.349, 2.662, 18.486], [6.967, 6.123, 21.898], [9.692, 6.123, 22.088], [0.462, 7.967, 20.303], [7.128, 6.113, 19.652], [5.732, 7.71, 20.195], [10.021, 4.426, 18.361], [8.222, 2.622, 23.484], [4.442, 9.619, 22.091], [6.968, 9.617, 21.9], [6.932, 4.374, 23.854], [1.682, 7.871, 23.851], [6.003, 0.552, 15.413], [1.718, 6.119, 21.895], [9.691, 8.018, 18.616], [8.573, 4.382, 20.143], [4.442, 6.12, 22.091], [0.306, 0.876, 22.384], [2.912, 8.167, 19.56], [8.613, 6.052, 18.151], [6.154, 4.154, 20.171], [1.676, 9.688, 19.771], [1.935, 2.491, 19.839], [9.374, 7.871, 23.904], [5.665, 0.688, 20.211], [0.309, 7.872, 22.379], [5.56, 7.87, 22.384], [2.973, 6.12, 23.479], [2.972, 2.622, 23.482], [4.122, 7.87, 23.908], [3.831, 0.83, 13.187], [2.974, 9.619, 23.482], [6.966, 2.621, 21.901], [6.929, 0.871, 23.854], [7.699, 6.764, 16.319], [0.051, 1.122, 12.694], [0.16, 4.27, 16.436], [9.628, 9.896, 15.536], [4.378, 7.548, 18.137], [7.166, 1.752, 12.414], [0.486, 7.72, 9.722], [6.28, 6.622, 17.766], [1.092, 6.572, 15.902], [0.925, 4.418, 20.137], [3.382, 7.44, 12.839], [2.193, 1.907, 14.046], [5.229, 1.853, 14.118], [3.167, 8.016, 16.399], [8.874, 3.116, 15.652], [3.105, 0.41, 9.663], [7.556, 8.597, 15.041], [1.938, 2.428, 16.425], [1.247, 9.436, 15.3]]}, "structure_after_r2SCAN": {"cell_angstrom": [10.5, 10.5, 29.0], "elements": "O O O Si O Si Si Si O O O O O O Si O Si Si O O O O O O Si O Si O O Si Si Si O Si O O O Si Si O O O O O O O O Si O O O Si O Si O O O O O O Si O Si O Si O Si O Si O Si O O O O O O O Hf O O O O O O Hf Hf Hf O Hf O Hf O O Hf O O O O O O O O O O Hf O O Hf O O O O Hf O Hf Hf O O O O Hf O Hf O O Hf O O O Hf Hf O O Hf Hf Hf Hf O Hf Hf O O Hf O O Lu Lu Sr Lu O Sr O Sr O O O Lu O O Sr O", "tags": "101000111111111001111000110001010101111100111011101011100000001001110000112112112122122211111222121211211222112211112222212112211111212222212221111111111111111111", "positions_angstrom": [[3.838, 9.786, 11.837], [4.009, 0.845, 5.687], [7.82, 1.368, 15.092], [4.506, 9.771, 5.802], [3.148, 3.468, 6.154], [2.521, 4.906, 6.751], [1.109, 5.576, 12.427], [9.875, 0.996, 9.265], [4.95, 1.458, 11.241], [7.349, 5.329, 12.501], [8.887, 3.442, 13.401], [0.272, 9.287, 11.349], [9.992, 5.807, 12.713], [5.492, 6.561, 11.204], [1.277, 2.366, 12.71], [4.399, 2.02, 8.047], [7.486, 9.611, 5.994], [4.071, 3.747, 8.787], [2.318, 1.667, 11.647], [2.892, 3.202, 9.724], [6.226, 10.39, 13.142], [7.993, 0.663, 5.852], [10.472, 0.589, 6.237], [8.596, 8.468, 5.579], [4.436, 10.581, 10.548], [5.492, 6.847, 13.842], [9.773, 7.464, 6.135], [3.448, 8.718, 5.091], [9.188, 4.302, 8.265], [2.246, 1.752, 10.019], [3.411, 1.947, 6.75], [6.433, 6.645, 12.599], [0.634, 7.739, 5.246], [9.901, 10.458, 11.939], [2.069, 1.305, 7.408], [3.894, 10.358, 14.783], [9.892, 6.214, 10.028], [7.332, 9.278, 13.406], [8.844, 4.702, 12.428], [9.047, 0.611, 10.624], [2.666, 6.396, 6.043], [0.243, 10.16, 8.632], [7.454, 5.826, 9.474], [5.296, 4.569, 9.441], [8.852, 10.002, 13.142], [9.349, 5.873, 6.062], [5.621, 9.852, 9.713], [2.663, 9.928, 15.856], [8.821, 4.04, 10.893], [8.902, 1.745, 8.131], [1.706, 6.52, 11.238], [9.834, 4.478, 6.776], [1.096, 3.891, 12.248], [7.428, 3.676, 20.099], [0.657, 1.903, 9.691], [1.863, 9.152, 6.931], [10.144, 7.732, 7.712], [6.03, 9.548, 5.221], [9.42, 3.087, 5.971], [0.948, 4.583, 6.925], [9.185, 1.55, 6.53], [3.348, 5.159, 8.108], [5.918, 6.111, 9.688], [7.209, 9.273, 7.556], [2.166, 7.961, 5.817], [7.964, 5.571, 15.326], [8.875, 5.097, 9.629], [7.99, 2.227, 19.665], [1.078, 0.036, 7.292], [4.611, 9.432, 7.4], [5.838, 8.989, 8.354], [5.655, 7.423, 8.743], [8.578, 3.546, 17.68], [8.283, 10.45, 18.134], [1.602, 4.936, 23.633], [5.486, 2.019, 16.757], [5.442, 10.044, 17.85], [4.04, 1.427, 23.683], [9.477, 1.703, 18.318], [8.113, 8.396, 19.695], [1.637, 3.19, 21.676], [0.544, 3.128, 18.246], [1.6, 1.436, 23.63], [6.853, 8.431, 23.634], [0.3, 1.445, 20.037], [5.478, 4.93, 22.16], [0.23, 4.933, 22.158], [8.146, 6.679, 23.258], [2.878, 1.242, 19.788], [4.374, 1.425, 18.282], [1.927, 5.958, 13.755], [1.855, 6.863, 19.572], [7.397, 7.978, 12.451], [4.043, 4.929, 23.684], [5.478, 1.428, 22.161], [9.291, 1.432, 23.686], [2.831, 0.5, 17.104], [1.639, 10.181, 21.676], [10.076, 1.779, 16.307], [9.294, 4.931, 23.683], [0.272, 10.197, 18.001], [0.522, 6.916, 18.068], [9.609, 3.184, 21.868], [3.375, 6.233, 18.658], [9.341, 8.356, 16.316], [8.144, 10.179, 23.259], [9.614, 10.184, 21.87], [4.361, 3.179, 21.87], [6.731, 10.061, 19.44], [3.314, 3.19, 18.243], [6.888, 6.682, 21.674], [9.612, 6.682, 21.864], [0.365, 8.526, 20.07], [7.049, 6.635, 19.455], [5.657, 8.29, 19.965], [9.96, 4.971, 18.197], [8.143, 3.181, 23.26], [4.363, 10.178, 21.868], [6.889, 10.176, 21.677], [6.853, 4.933, 23.63], [1.602, 8.43, 23.627], [6.006, 0.768, 15.388], [1.639, 6.678, 21.671], [9.614, 8.537, 18.379], [8.513, 4.903, 19.982], [4.363, 6.679, 21.867], [0.227, 1.435, 22.16], [2.838, 8.716, 19.378], [8.536, 6.559, 17.983], [6.088, 4.68, 19.938], [1.598, 10.235, 19.532], [1.91, 3.054, 19.617], [9.294, 8.429, 23.68], [5.575, 1.209, 19.952], [0.23, 8.43, 22.155], [5.481, 8.428, 22.16], [2.894, 6.678, 23.256], [2.893, 3.18, 23.259], [4.043, 8.428, 23.684], [3.902, 1.029, 13.098], [2.894, 10.178, 23.258], [6.886, 3.179, 21.678], [6.85, 1.43, 23.63], [7.57, 7.181, 16.155], [0.042, 1.287, 12.676], [0.046, 4.782, 16.269], [9.604, 10.42, 15.479], [4.321, 8.038, 17.994], [7.136, 2.046, 12.316], [0.504, 7.816, 9.736], [6.159, 7.004, 17.6], [0.915, 7.039, 15.636], [0.844, 4.978, 19.931], [3.468, 7.581, 12.812], [2.247, 2.12, 13.976], [5.271, 2.073, 14.0], [3.015, 8.405, 16.299], [8.764, 3.525, 15.561], [3.082, 0.414, 9.63], [7.229, 9.018, 15.019], [1.877, 3.033, 16.2], [1.208, 9.888, 15.124]]}, "run_times": ["melt and quench of 2 cells with the learned potential PET-MAD, 64 runs (162 atoms): 1,963 to 6,374 s each on 4 vCPUs (AMD EPYC, Intel Xeon).", "r²SCAN relaxation, 128 runs (162 atoms): 132 to 959 s each on 16 vCPUs (AMD EPYC, Intel Xeon).", "HSE06 single point, 4 runs (162 atoms): 443 to 1,154 s each on 16 vCPUs (AMD EPYC, Intel Xeon)."]}